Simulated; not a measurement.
{"formula": "TiMnRh4Zn2", "space_group": "P4/mmm", "property": "relaxed structure and formation energy", "method": {"name": "r²SCAN", "program": "dft", "known_error": "On magnetic metals in our tests, it missed measured formation enthalpies by 0.08 eV per atom and volumes by 2% on average. Its competing phases and elements may have used any of our builds. Put on one zero, their energies agreed within 0.13 meV per atom in nine of ten, but about one magnetic run in fifty ended in another state."}, "notes": ["A learned potential took the relaxation's first steps, and DFT finished it. No distortion of lower symmetry was looked for, except any that an order of spins or orbitals brings, so the crystal may be unstable against one.", "The hull is built from a list of measured and predicted phases of these elements, in the same method. Most of those were relaxed by a learned potential and then loosely by DFT, which in a few left the potential's cell as it was.", "In our tests the cohesive energies of 22 transition metals missed by 0.4 eV per atom on average, and a compound carries its elements' errors in proportion.", "The states at the Fermi level are averaged over about 0.1 eV.", "A label such as Zn1 counts that element's sites, in the structure's order.", "Our list of phases has no other structure of this formula, so none was compared.", "r²SCAN can give a metal moments that are too large, or that the real one lacks, and can choose the wrong order."], "values": {"formation_energy_eV_per_atom": -0.671, "energy_above_hull_meV_per_atom": 0, "cohesive_energy_eV_per_atom": 4.75, "band_gap_eV": 0.0, "states_at_fermi_level_per_eV_per_atom": 0.46, "unenhanced_sommerfeld_coefficient_mJ_per_K2_per_mol_of_atoms": 1.09, "density_g_per_cm3": 9.79, "volume_Å3_per_atom": 13.68, "magnetic_order": "antiferromagnetic", "kind_of_order_is_decided_in_this_method": true, "net_moment_μB_per_formula_unit": 0.0, "dimensions_of_bonding": 3, "is_polar": false, "nearest_neighbours_Å": {"Mn–Rh": 2.61, "Rh–Zn": 2.61, "Ti–Rh": 2.61}, "neighbours": {"Ti": "8 Rh at 2.61 Å and 6 Zn (4 at 3.01 and 2 at 3.02 Å)", "Mn": "8 Rh at 2.61 Å and 6 Zn (4 at 3.01 and 2 at 3.02 Å)", "Rh": "2 Ti at 2.61 Å, 4 Zn at 2.61 Å, 2 Mn at 2.61 Å and 6 Rh (5 at 3.01 and 1 at 3.02 Å)", "Zn1": "8 Rh at 2.61 Å, 4 Mn at 3.01 Å and 2 Ti at 3.02 Å", "Zn2": "8 Rh at 2.61 Å, 4 Ti at 3.01 Å and 2 Mn at 3.02 Å"}, "lowest_mixture_of_other_formulas": [{"formula": "TiRh3Zn2", "space_group": "Cmmm", "share_of_atoms": 0.643, "formation_energy_eV_per_atom": -0.743, "structure_is_from": "Alexandria"}, {"formula": "TiMn5Rh6", "space_group": "Cmmm", "share_of_atoms": 0.214, "formation_energy_eV_per_atom": -0.562, "structure_is_by_analogy": true}, {"formula": "MnRh2Zn", "space_group": "Fm-3m", "share_of_atoms": 0.143, "formation_energy_eV_per_atom": -0.461, "structure_is_from": "the Materials Project"}], "energy_above_that_mixture_meV_per_atom": -7}, "structure": {"cell": {"a": 4.259, "c": 6.032}, "sites": [["Ti", "1a", 0, 0, 0], ["Mn", "1d", 0.5, 0.5, 0.5], ["Rh", "4i", 0, 0.5, 0.2497], ["Zn", "1b", 0, 0, 0.5], ["Zn", "1c", 0.5, 0.5, 0]], "relaxed_in": "r²SCAN", "before_relaxation": {"source": "a calculated one from the Open Quantum Materials Database", "space_group": "P4/mmm", "cell": {"a": 4.294, "c": 6.047}, "sites": [["Ti", "1a", 0, 0, 0], ["Mn", "1d", 0.5, 0.5, 0.5], ["Rh", "4i", 0, 0.5, 0.2507], ["Zn", "1b", 0, 0, 0.5], ["Zn", "1c", 0.5, 0.5, 0]]}}, "notes_on_the_results": {"notes": ["The formation energy is relative to ω-Ti (lower in r²SCAN than its usual form), antiferromagnetic δ-Mn (lower in r²SCAN than its usual form), fcc Rh and hcp Zn."]}, "run_times": {"relaxation_and_ground_state": ["The learned potential PET-OMat, first guess at the structure, which DFT may not use (8 atoms): 12 s on 4 vCPUs (AMD EPYC).", "r²SCAN single point, 9 runs (spin-polarised): from 11 s (8 atoms, 96 k-points) to 25 s (16 atoms, 196 k-points, light settings) on 4 vCPUs (AMD EPYC), summing to 2.7 min.", "r²SCAN single point, 4 runs (16 atoms, spin-polarised): from 14 s (250 k-points, light settings) to 22 s (384 k-points) on 16 vCPUs (AMD EPYC), summing to 69 s.", "r²SCAN relaxation, 2 runs (spin-polarised): 10 s (8 atoms, 360 k-points, 5 steps) and 22 s (16 atoms, 180 k-points, 4 steps) on 16 vCPUs (AMD EPYC).", "r²SCAN single point with band energies (16 atoms, 384 k-points, bands at 168 k-points, spin-polarised): 55 s on 16 vCPUs (AMD EPYC).", "Together these used 53 vCPU-minutes."]}}